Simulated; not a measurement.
{"formula": "RbC2N7O6", "space_group": "P-1", "property": "infrared spectrum", "method": {"name": "r²SCAN, from the harmonic vibrations at Γ and the Born charges", "program": "dft", "known_error": "In our tests of r²SCAN on 200 measured infrared and Raman lines of 41 crystals, half of the frequencies were within 1.6% and nine in ten within 7%, soft ones worst, but no intensity was compared with a measurement."}, "notes": ["By symmetry, the optical modes are 48Ag, seen in Raman spectra alone; and 45Au, seen in infrared spectra alone.", "Only a few kinds of bond are examined in naming a mode's motion, so it may also stretch others.", "The lines are at their harmonic, transverse frequencies. Stability away from Γ wasn't calculated. Intensities are areas, averaged over directions and for a mole of the formula as it's written. A relative one has the largest as 100, and is null where symmetry forbids the line. Only the main shares of the kinetic energy are given.", "The remaining notes are on the crystal's structure and ground state.", "The gap in r²SCAN is typically 20 to 30% too narrow, by our tests."], "structure": {"cell": {"a": 5.901, "b": 7.608, "c": 9.955, "alpha": 84.98, "beta": 78.24, "gamma": 88.39}, "sites": [["Rb", "2i", 0.2426, 0.2029, 0.3354], ["C", "2i", 0.3396, 0.2809, 0.777], ["C", "2i", 0.4822, 0.7035, 0.3492], ["N", "2i", 0.1633, 0.1384, 0.7654], ["N", "2i", 0.2077, 0.4527, 0.8146], ["N", "2i", 0.2155, 0.6206, 0.5138], ["N", "2i", 0.2684, 0.7845, 0.5288], ["N", "2i", 0.3468, 0.5657, 0.4001], ["N", "2i", 0.4369, 0.2158, 0.9087], ["N", "2i", 0.437, 0.8411, 0.4254], ["O", "2i", 0.0009, 0.5471, 0.1684], ["O", "2i", 0.0633, 0.1671, 0.671], ["O", "2i", 0.1421, 0.0122, 0.8497], ["O", "2i", 0.3265, 0.2592, 0.0173], ["O", "2i", 0.3307, 0.5728, 0.8265], ["O", "2i", 0.3898, 0.8742, 0.1108]], "relaxed_in": "r²SCAN", "starting_structure": "a measured one from the Crystallography Open Database"}, "values": {"infrared_active_lines": 45, "strongest_line_cm-1": 1643, "its_intensity_km_per_mol": 665, "total_intensity_km_per_mol": 2915, "highest_polar_longitudinal_frequency_cm-1": 1667, "lines": [{"frequency_cm-1": 38, "symmetry": "Au", "relative_intensity": 0, "raman_active": false, "kinetic_energy": "O 52%, N 34%", "motion": "turns C₂N₇O₆ groups"}, {"frequency_cm-1": 43, "symmetry": "Ag", "relative_intensity": null, "raman_active": true, "kinetic_energy": "O 45%, Rb 25%, N 24%"}, {"frequency_cm-1": 47, "symmetry": "Ag", "relative_intensity": null, "raman_active": true, "kinetic_energy": "O 48%, Rb 27%, N 20%"}, {"frequency_cm-1": 52, "symmetry": "Au", "relative_intensity": 0, "raman_active": false, "kinetic_energy": "O 68%, N 19%", "motion": "turns C₂N₇O₆ groups"}, {"frequency_cm-1": 54, "symmetry": "Ag", "relative_intensity": null, "raman_active": true, "kinetic_energy": "Rb 67%, O 26%"}, {"frequency_cm-1": 54, "symmetry": "Ag", "relative_intensity": null, "raman_active": true, "kinetic_energy": "O 46%, N 27%, Rb 21%"}, {"frequency_cm-1": 56, "symmetry": "Au", "relative_intensity": 2, "raman_active": false, "kinetic_energy": "O 46%, Rb 39%"}, {"frequency_cm-1": 63, "symmetry": "Ag", "relative_intensity": null, "raman_active": true, "kinetic_energy": "O 46%, N 26%, Rb 25%", "motion": "turns C₂N₇O₆ groups"}, {"frequency_cm-1": 63, "symmetry": "Ag", "relative_intensity": null, "raman_active": true, "kinetic_energy": "O 58%, Rb 31%"}, {"frequency_cm-1": 66, "symmetry": "Ag", "relative_intensity": null, "raman_active": true, "kinetic_energy": "O 53%, Rb 26%, N 19%"}, {"frequency_cm-1": 69, "symmetry": "Au", "relative_intensity": 2, "raman_active": false, "kinetic_energy": "O 42%, Rb 42%"}, {"frequency_cm-1": 73, "symmetry": "Au", "relative_intensity": 1, "raman_active": false, "kinetic_energy": "O 61%, Rb 21%, N 16%", "motion": "bends C₂N₇O₆ groups"}, {"frequency_cm-1": 80, "symmetry": "Au", "relative_intensity": 0, "raman_active": false, "kinetic_energy": "N 52%, O 47%", "motion": "bends C₂N₇O₆ groups"}, {"frequency_cm-1": 81, "symmetry": "Ag", "relative_intensity": null, "raman_active": true, "kinetic_energy": "Rb 40%, O 33%, N 22%"}, {"frequency_cm-1": 89, "symmetry": "Au", "relative_intensity": 3, "raman_active": false, "kinetic_energy": "N 34%, O 33%, Rb 29%"}, {"frequency_cm-1": 92, "symmetry": "Au", "relative_intensity": 5, "raman_active": false, "kinetic_energy": "Rb 52%, N 25%, O 20%"}, {"frequency_cm-1": 94, "symmetry": "Ag", "relative_intensity": null, "raman_active": true, "kinetic_energy": "O 75%, N 21%", "motion": "bends C₂N₇O₆ groups"}, {"frequency_cm-1": 97, "symmetry": "Ag", "relative_intensity": null, "raman_active": true, "kinetic_energy": "O 52%, N 30%"}, {"frequency_cm-1": 101, "symmetry": "Ag", "relative_intensity": null, "raman_active": true, "kinetic_energy": "N 48%, O 30%, Rb 20%"}, {"frequency_cm-1": 105, "symmetry": "Au", "relative_intensity": 0, "raman_active": false, "kinetic_energy": "O 47%, N 46%", "motion": "bends C₂N₇O₆ groups"}, {"frequency_cm-1": 124, "symmetry": "Au", "relative_intensity": 0, "raman_active": false, "kinetic_energy": "O 90%", "motion": "bends C₂N₇O₆ groups"}, {"frequency_cm-1": 133, "symmetry": "Ag", "relative_intensity": null, "raman_active": true, "kinetic_energy": "O 74%, N 24%", "motion": "bends C₂N₇O₆ groups"}, {"frequency_cm-1": 140, "symmetry": "Au", "relative_intensity": 1, "raman_active": false, "kinetic_energy": "N 49%, O 47%", "motion": "bends C₂N₇O₆ groups"}, {"frequency_cm-1": 147, "symmetry": "Ag", "relative_intensity": null, "raman_active": true, "kinetic_energy": "O 56%, N 39%", "motion": "bends C₂N₇O₆ groups"}, {"frequency_cm-1": 160, "symmetry": "Ag", "relative_intensity": null, "raman_active": true, "kinetic_energy": "N 94%", "motion": "bends C₂N₇O₆ groups"}, {"frequency_cm-1": 165, "symmetry": "Au", "relative_intensity": 0, "raman_active": false, "kinetic_energy": "O 57%, N 41%", "motion": "bends C₂N₇O₆ groups"}, {"frequency_cm-1": 167, "symmetry": "Ag", "relative_intensity": null, "raman_active": true, "kinetic_energy": "O 58%, N 39%", "motion": "bends C₂N₇O₆ groups"}, {"frequency_cm-1": 195, "symmetry": "Au", "relative_intensity": 0, "raman_active": false, "kinetic_energy": "O 72%, N 20%", "motion": "bends C₂N₇O₆ groups"}, {"frequency_cm-1": 197, "symmetry": "Au", "relative_intensity": 0, "raman_active": false, "kinetic_energy": "O 81%", "motion": "bends C₂N₇O₆ groups"}, {"frequency_cm-1": 200, "symmetry": "Ag", "relative_intensity": null, "raman_active": true, "kinetic_energy": "O 74%, N 19%", "motion": "bends C₂N₇O₆ groups"}, {"frequency_cm-1": 207, "symmetry": "Ag", "relative_intensity": null, "raman_active": true, "kinetic_energy": "O 78%, N 16%", "motion": "bends C₂N₇O₆ groups"}, {"frequency_cm-1": 221, "symmetry": "Au", "relative_intensity": 0, "raman_active": false, "kinetic_energy": "O 69%, N 24%", "motion": "bends C₂N₇O₆ groups"}, {"frequency_cm-1": 221, "symmetry": "Ag", "relative_intensity": null, "raman_active": true, "kinetic_energy": "O 69%, N 25%", "motion": "bends C₂N₇O₆ groups"}, {"frequency_cm-1": 326, "symmetry": "Au", "relative_intensity": 1, "raman_active": false, "kinetic_energy": "N 46%, O 38%, C 15%", "motion": "bends C₂N₇O₆ groups"}, {"frequency_cm-1": 331, "symmetry": "Ag", "relative_intensity": null, "raman_active": true, "kinetic_energy": "N 44%, O 40%, C 15%", "motion": "bends C₂N₇O₆ groups"}, {"frequency_cm-1": 338, "symmetry": "Au", "relative_intensity": 0, "raman_active": false, "kinetic_energy": "O 67%, N 31%", "motion": "bends C₂N₇O₆ groups"}, {"frequency_cm-1": 340, "symmetry": "Ag", "relative_intensity": null, "raman_active": true, "kinetic_energy": "O 63%, N 31%", "motion": "bends C₂N₇O₆ groups"}, {"frequency_cm-1": 346, "symmetry": "Au", "relative_intensity": 0, "raman_active": false, "kinetic_energy": "N 43%, O 31%, C 26%", "motion": "bends C₂N₇O₆ groups"}, {"frequency_cm-1": 349, "symmetry": "Ag", "relative_intensity": null, "raman_active": true, "kinetic_energy": "N 42%, O 35%, C 24%", "motion": "bends C₂N₇O₆ groups"}, {"frequency_cm-1": 364, "symmetry": "Au", "relative_intensity": 0, "raman_active": false, "kinetic_energy": "O 62%, N 29%", "motion": "bends C₂N₇O₆ groups"}, {"frequency_cm-1": 365, "symmetry": "Ag", "relative_intensity": null, "raman_active": true, "kinetic_energy": "O 62%, N 30%", "motion": "bends C₂N₇O₆ groups"}, {"frequency_cm-1": 370, "symmetry": "Au", "relative_intensity": 0, "raman_active": false, "kinetic_energy": "O 59%, N 37%", "motion": "bends C₂N₇O₆ groups"}, {"frequency_cm-1": 371, "symmetry": "Ag", "relative_intensity": null, "raman_active": true, "kinetic_energy": "O 57%, N 37%", "motion": "bends C₂N₇O₆ groups"}, {"frequency_cm-1": 423, "symmetry": "Ag", "relative_intensity": null, "raman_active": true, "kinetic_energy": "O 65%, N 30%", "motion": "bends C₂N₇O₆ groups"}, {"frequency_cm-1": 423, "symmetry": "Au", "relative_intensity": 0, "raman_active": false, "kinetic_energy": "O 65%, N 29%", "motion": "bends C₂N₇O₆ groups"}, {"frequency_cm-1": 613, "symmetry": "Au", "relative_intensity": 3, "raman_active": false, "kinetic_energy": "N 69%, O 18%", "motion": "bends C₂N₇O₆ groups"}, {"frequency_cm-1": 613, "symmetry": "Ag", "relative_intensity": null, "raman_active": true, "kinetic_energy": "N 69%, O 19%", "motion": "bends C₂N₇O₆ groups"}, {"frequency_cm-1": 648, "symmetry": "Au", "relative_intensity": 6, "raman_active": false, "kinetic_energy": "N 69%, O 19%", "motion": "bends C₂N₇O₆ groups"}, {"frequency_cm-1": 650, "symmetry": "Ag", "relative_intensity": null, "raman_active": true, "kinetic_energy": "N 71%, O 18%", "motion": "bends C₂N₇O₆ groups"}, {"frequency_cm-1": 675, "symmetry": "Au", "relative_intensity": 2, "raman_active": false, "kinetic_energy": "N 69%, O 19%", "motion": "bends C₂N₇O₆ groups"}, {"frequency_cm-1": 676, "symmetry": "Ag", "relative_intensity": null, "raman_active": true, "kinetic_energy": "N 68%, O 19%", "motion": "bends C₂N₇O₆ groups"}, {"frequency_cm-1": 744, "symmetry": "Au", "relative_intensity": 2, "raman_active": false, "kinetic_energy": "N 62%, C 33%", "motion": "bends C₂N₇O₆ groups"}, {"frequency_cm-1": 746, "symmetry": "Ag", "relative_intensity": null, "raman_active": true, "kinetic_energy": "N 64%, C 32%", "motion": "bends C₂N₇O₆ groups"}, {"frequency_cm-1": 756, "symmetry": "Ag", "relative_intensity": null, "raman_active": true, "kinetic_energy": "N 84%", "motion": "bends C₂N₇O₆ groups"}, {"frequency_cm-1": 756, "symmetry": "Au", "relative_intensity": 0, "raman_active": false, "kinetic_energy": "N 86%", "motion": "bends C₂N₇O₆ groups"}, {"frequency_cm-1": 809, "symmetry": "Au", "relative_intensity": 17, "raman_active": false, "kinetic_energy": "O 57%, N 34%", "motion": "bends C₂N₇O₆ groups"}, {"frequency_cm-1": 810, "symmetry": "Au", "relative_intensity": 18, "raman_active": false, "kinetic_energy": "O 57%, N 31%", "motion": "bends C₂N₇O₆ groups"}, {"frequency_cm-1": 811, "symmetry": "Ag", "relative_intensity": null, "raman_active": true, "kinetic_energy": "O 57%, N 33%", "motion": "bends C₂N₇O₆ groups"}, {"frequency_cm-1": 812, "symmetry": "Ag", "relative_intensity": null, "raman_active": true, "kinetic_energy": "O 58%, N 32%", "motion": "bends C₂N₇O₆ groups"}, {"frequency_cm-1": 855, "symmetry": "Au", "relative_intensity": 10, "raman_active": false, "kinetic_energy": "O 64%, N 32%", "motion": "bends C₂N₇O₆ groups"}, {"frequency_cm-1": 857, "symmetry": "Ag", "relative_intensity": null, "raman_active": true, "kinetic_energy": "O 65%, N 31%", "motion": "bends C₂N₇O₆ groups"}, {"frequency_cm-1": 902, "symmetry": "Au", "relative_intensity": 4, "raman_active": false, "kinetic_energy": "C 65%, N 24%", "motion": "stretches C–N antisymmetrically"}, {"frequency_cm-1": 902, "symmetry": "Ag", "relative_intensity": null, "raman_active": true, "kinetic_energy": "C 66%, N 24%", "motion": "stretches C–N antisymmetrically"}, {"frequency_cm-1": 928, "symmetry": "Au", "relative_intensity": 2, "raman_active": false, "kinetic_energy": "C 61%, N 27%", "motion": "stretches C–N antisymmetrically"}, {"frequency_cm-1": 930, "symmetry": "Ag", "relative_intensity": null, "raman_active": true, "kinetic_energy": "C 61%, N 27%", "motion": "stretches C–N antisymmetrically"}, {"frequency_cm-1": 990, "symmetry": "Au", "relative_intensity": 13, "raman_active": false, "kinetic_energy": "C 50%, N 39%", "motion": "bends C₂N₇O₆ groups"}, {"frequency_cm-1": 994, "symmetry": "Ag", "relative_intensity": null, "raman_active": true, "kinetic_energy": "C 51%, N 40%", "motion": "bends C₂N₇O₆ groups"}, {"frequency_cm-1": 1050, "symmetry": "Au", "relative_intensity": 0, "raman_active": false, "kinetic_energy": "N 97%", "motion": "stretches N–N antisymmetrically"}, {"frequency_cm-1": 1050, "symmetry": "Ag", "relative_intensity": null, "raman_active": true, "kinetic_energy": "N 97%", "motion": "stretches N–N antisymmetrically"}, {"frequency_cm-1": 1063, "symmetry": "Au", "relative_intensity": 1, "raman_active": false, "kinetic_energy": "N 93%", "motion": "bends C₂N₇O₆ groups"}, {"frequency_cm-1": 1065, "symmetry": "Ag", "relative_intensity": null, "raman_active": true, "kinetic_energy": "N 93%", "motion": "bends C₂N₇O₆ groups"}, {"frequency_cm-1": 1116, "symmetry": "Au", "relative_intensity": 3, "raman_active": false, "kinetic_energy": "N 77%, C 21%"}, {"frequency_cm-1": 1117, "symmetry": "Ag", "relative_intensity": null, "raman_active": true, "kinetic_energy": "N 77%, C 22%"}, {"frequency_cm-1": 1165, "symmetry": "Au", "relative_intensity": 2, "raman_active": false, "kinetic_energy": "N 98%", "motion": "stretches N–N"}, {"frequency_cm-1": 1167, "symmetry": "Ag", "relative_intensity": null, "raman_active": true, "kinetic_energy": "N 98%", "motion": "stretches N–N"}, {"frequency_cm-1": 1218, "symmetry": "Au", "relative_intensity": 0, "raman_active": false, "kinetic_energy": "N 95%", "motion": "stretches N–N symmetrically"}, {"frequency_cm-1": 1219, "symmetry": "Ag", "relative_intensity": null, "raman_active": true, "kinetic_energy": "N 95%", "motion": "stretches N–N symmetrically"}, {"frequency_cm-1": 1324, "symmetry": "Au", "relative_intensity": 45, "raman_active": false, "kinetic_energy": "O 63%, N 37%", "motion": "stretches N–O symmetrically"}, {"frequency_cm-1": 1325, "symmetry": "Ag", "relative_intensity": null, "raman_active": true, "kinetic_energy": "O 63%, N 37%", "motion": "stretches N–O symmetrically"}, {"frequency_cm-1": 1326, "symmetry": "Au", "relative_intensity": 43, "raman_active": false, "kinetic_energy": "O 62%, N 37%", "motion": "stretches N–O symmetrically"}, {"frequency_cm-1": 1328, "symmetry": "Ag", "relative_intensity": null, "raman_active": true, "kinetic_energy": "O 62%, N 38%", "motion": "stretches N–O symmetrically"}, {"frequency_cm-1": 1390, "symmetry": "Au", "relative_intensity": 8, "raman_active": false, "kinetic_energy": "O 44%, N 42%", "motion": "stretches N–O symmetrically"}, {"frequency_cm-1": 1392, "symmetry": "Ag", "relative_intensity": null, "raman_active": true, "kinetic_energy": "O 44%, N 42%", "motion": "stretches N–O symmetrically"}, {"frequency_cm-1": 1403, "symmetry": "Au", "relative_intensity": 6, "raman_active": false, "kinetic_energy": "C 60%, N 37%", "motion": "stretches C–N antisymmetrically"}, {"frequency_cm-1": 1406, "symmetry": "Ag", "relative_intensity": null, "raman_active": true, "kinetic_energy": "C 60%, N 38%", "motion": "stretches C–N antisymmetrically"}, {"frequency_cm-1": 1452, "symmetry": "Au", "relative_intensity": 11, "raman_active": false, "kinetic_energy": "C 76%, N 18%", "motion": "stretches C–N"}, {"frequency_cm-1": 1453, "symmetry": "Ag", "relative_intensity": null, "raman_active": true, "kinetic_energy": "C 76%, N 18%", "motion": "stretches C–N"}, {"frequency_cm-1": 1621, "symmetry": "Au", "relative_intensity": 75, "raman_active": false, "kinetic_energy": "N 66%, O 34%", "motion": "stretches N–O antisymmetrically"}, {"frequency_cm-1": 1625, "symmetry": "Ag", "relative_intensity": null, "raman_active": true, "kinetic_energy": "N 66%, O 34%", "motion": "stretches N–O antisymmetrically"}, {"frequency_cm-1": 1642, "symmetry": "Ag", "relative_intensity": null, "raman_active": true, "kinetic_energy": "N 67%, O 33%", "motion": "stretches N–O antisymmetrically"}, {"frequency_cm-1": 1643, "symmetry": "Au", "relative_intensity": 100, "raman_active": false, "kinetic_energy": "N 67%, O 33%", "motion": "stretches N–O antisymmetrically"}, {"frequency_cm-1": 1657, "symmetry": "Au", "relative_intensity": 48, "raman_active": false, "kinetic_energy": "N 67%, O 32%", "motion": "stretches N–O antisymmetrically"}, {"frequency_cm-1": 1658, "symmetry": "Ag", "relative_intensity": null, "raman_active": true, "kinetic_energy": "N 67%, O 32%", "motion": "stretches N–O antisymmetrically"}]}, "ground_state": {"method": "r²SCAN", "program": "dft", "energy_above_hull_meV_per_atom": 732, "magnetic_order": "none"}, "notes_on_the_results": {"notes": ["The Born charges, as means over directions and each element's atoms, are 1.32 for Rb, 0.28 for C, 0.38 for N and −0.76 for O. A line's dipole needn't follow from the mean Born charges, since their principal values run from −0.23 to 1.35 for C, from −0.72 to 2.14 for N and from −1.70 to −0.14 for O."]}, "run_times": {"this_property": ["r²SCAN DFPT Γ-point phonons, permittivity and Born charges with their ground state (32 atoms, 40 k-points, further k-points of its own for the field's response): 73 s on 16 vCPUs (AMD EPYC)."]}}